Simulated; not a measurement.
{"formula": "MgCo3(P2O7)2", "space_group": "P2_1/c", "property": "Bader charges", "method": {"name": "r²SCAN+U (U = 2.3 eV on Co), with Bader's analysis of the density", "program": "our DFT code", "known_error": "In our tests on over 100 crystals, our DFT code's and VASP's mean charges of an element differed by 0.01 e in the median, and by about 0.3 e at most, in perchlorates, where our DFT code's match a calculation with all the electrons."}, "notes": ["Sites are numbered by element in the order of the structure's list, and are given only where an element's atoms differ by 0.05 e or more.", "A Bader charge is not an oxidation state: in a salt it's usually smaller, and in an alloy it also counts how the atoms share the space.", "Our own script averages the atoms' charges, and gives any maximum of the density on a bond between two like atoms of a non-metal or metalloid to those atoms.", "The remaining notes are on the crystal's structure and ground state.", "In our tests on oxides, the gap in r²SCAN with a U missed measured ones by 0.5 eV on average, and was about as often too wide as too narrow.", "r²SCAN+U can choose the wrong magnetic order, or give one to a crystal that really has none."], "structure": {"cell": {"a": 7.238, "b": 7.359, "c": 9.612, "beta": 113.19}, "sites": [["Mg", "2a", 0, 0, 0], ["Co", "2b", 0.5, 0, 0], ["Co", "4e", 0.3163, 0.1302, 0.4771], ["P", "4e", 0.0833, 0.0934, 0.6981], ["P", "4e", 0.3632, 0.7005, 0.1854], ["O", "4e", 0.122, 0.2413, 0.6033], ["O", "4e", 0.1317, 0.5528, 0.8308], ["O", "4e", 0.1589, 0.5957, 0.1565], ["O", "4e", 0.2063, 0.12, 0.8701], ["O", "4e", 0.3, 0.6204, 0.6012], ["O", "4e", 0.4706, 0.7103, 0.3572], ["O", "4e", 0.4753, 0.5819, 0.1154]], "relaxed_in": "r²SCAN+U (U = 2.3 eV on Co)", "starting_structure": "a calculated one from the Materials Project"}, "values": {"mean_charges_e": {"Mg": 1.81, "Co": 1.48, "P": 3.88, "O": -1.56}, "charges_of_unlike_sites_e": {"O1": -1.58, "O2": -1.53, "O3": -1.63, "O4": -1.55, "O5": -1.56, "O6": -1.51, "O7": -1.52}, "mean_basin_volumes_Å3": {"Mg": 5.7, "Co": 9.3, "P": 2.8, "O": 13.6}}, "ground_state": {"method": "r²SCAN+U", "program": "our DFT code", "energy_above_hull_meV_per_atom": 46, "magnetic_order": "antiferromagnetic"}, "run_times": {"this_property": ["Our DFT code, r²SCAN+U single point with Bader charges (44 atoms, 90 k-points, spin-polarised): 4.6 min on 16 vCPUs (Intel Xeon)."]}}